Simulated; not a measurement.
{"formula": "Rb2AgGaF6", "space_group": "Fm-3m", "property": "orbital make-up of the electronic states", "method": {"name": "r²SCAN, with Löwdin's projections of the states", "program": "our DFT code", "known_error": "In our tests on 61 crystals, our DFT code and VASP agreed within 0.05 eV on a centre and 1 point on a share nine times in ten, but another choice of orbitals often changes a share by 10 to 60% of itself, and typically moves a centre by 0.1 eV, or by 0.3 for an early metal's d and 0.7 for a metal's p."}, "notes": ["Our DFT code projects the states on free atoms' orbitals, made orthogonal by Löwdin's method, and our own script averages over energy, so counts and shares are approximate.", "A shell's centre is the mean energy of the middle 80% of its filled states, over all its element's atoms, and its marks are the means around their 10% and 90% points. Its count includes its share of the bonds, so a formally empty shell has one too.", "What a shell has below the lowest energy that is counted, as in the 2s bands of N, O and F, is left out, so its count can be short.", "Energies are from the valence-band top, and states are counted down to −12 eV, or −17 for Rb 4p and Ga 4s. A shell may have gaps between its marks, so its centre is a mean and needn't be a level. Weight in a distant band can pull a mark far out, and the centre too.", "The shares of the highest filled and the lowest empty state are means over any states that are degenerate with them. Those within 0.3 eV can differ, since a flatter band nearby can outweigh that state.", "These states are calculated without spin–orbit coupling, which would split Rb 4p.", "The remaining notes are on the crystal's structure and ground state.", "r²SCAN puts Cu's and Ag's filled d levels too high, so such a compound's gap is typically 1 to 2 eV too narrow, and can close."], "caution": "Some of these results are doubtful; see the notes after them.", "structure": {"cell": {"a": 8.604}, "sites": [["Rb", "8c", 0.25, 0.25, 0.25], ["Ag", "4a", 0, 0, 0], ["Ga", "4b", 0.5, 0.5, 0.5], ["F", "24e", 0.2794, 0, 0]], "relaxed_in": "r²SCAN", "starting_structure": "a calculated one from the Materials Project"}, "values": {"filled_shells": {"Rb 4p": {"electrons_per_atom": 6.0, "centre_eV": -9.22, "lower_mark_eV": -9.3, "upper_mark_eV": -9.1}, "Ag 4d": {"electrons_per_atom": 10.0, "centre_eV": -0.83, "lower_mark_eV": -2.6, "upper_mark_eV": -0.2}, "Ga 4s": {"electrons_per_atom": 0.4, "centre_eV": -7.1, "lower_mark_eV": -7.2, "upper_mark_eV": -5.8}, "Ga 4p": {"electrons_per_atom": 0.6, "centre_eV": -5.17, "lower_mark_eV": -7.2, "upper_mark_eV": -3.5}, "F 2p": {"electrons_per_atom": 5.7, "centre_eV": -3.65, "lower_mark_eV": -5.6, "upper_mark_eV": -2.7}}, "shares_within_0.3_eV_of_the_valence_band_top_percent": {"Ag 4d": 80, "F 2p": 17, "the rest": 2}, "shares_within_0.3_eV_of_the_conduction_band_bottom_percent": {"Ga 4s": 10, "F 2p": 2, "the rest": 87}, "shares_of_the_highest_filled_state_percent": {"Ag 4d": 76, "F 2p": 22, "the rest": 1}, "shares_of_the_lowest_empty_state_percent": {"Ga 4s": 10, "the rest": 90}}, "ground_state": {"method": "r²SCAN", "program": "our DFT code", "energy_above_hull_meV_per_atom": 0, "magnetic_order": "none"}, "notes_on_the_results": {"notes": ["The highest energy at which Rb 4p holds most of the states is −9.05 eV, and the next band begins 1.70 eV above that.", "The rest of the states lies in shells that aren't named, such as most elements' outer s, or in no orbital, as between the atoms. At the conduction-band bottom it is so large that the named shells are a poor description. Most metals' empty p shells aren't projected on, so their neighbours' counts and shares take in part of that weight."]}, "run_times": {"this_property": ["Our DFT code, r²SCAN single point with density of states (10 atoms, 5×5×5 k-mesh, 11×11×11 k-mesh for the density of states): 7 s on 16 vCPUs (AMD EPYC)."]}}